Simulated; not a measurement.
{"formula": "In2GeS4", "space_group": "Pnma", "property": "point defect", "of": {"defect": "S vacancy", "site": ["S", "4c", 0.3803, 0.25, 0.4741]}, "method": {"name": "DD-RSH-CAM supercell at one k-point, with the atoms held where r²SCAN left them after a search in PBEsol, and corrected for its size", "program": "VASP 6.6.1, with our DFT code for the band gap and the permittivities, and pydefect 0.10.1 for the correction", "known_error": "Seven anion vacancies' levels were 0.2 eV from measured ones on average."}, "notes": ["VASP then ran DD-RSH-CAM on four of the defect's structures and on the perfect cell, with the atoms held. Those are the states that were stable in r²SCAN or might become so, and the hybrid hasn't tested any other charge. The valence-band top is the perfect cell's highest level, moved by r²SCAN's step from its k-point to the true top, and the gap of 1.4 eV is DD-RSH-CAM's by our DFT code. DD-RSH-CAM's share of exact exchange falls from 100% at short range to 12% at long range, which is the inverse of the crystal's electronic permittivity, and is half way between at 0.4 Å.", "Only the nearest neighbours are listed, so longer bonds may be left out."], "caution": "Some of these results are doubtful; see the notes after them.", "values": {"host_band_gap_eV": 1.43, "stable_charges": [2, 0], "further_charges_may_be_stable": true, "transition_levels": [{"charges": "+2/0", "above_valence_band_eV": 1.02, "below_conduction_band_eV": 0.4}]}, "structure": {"cell": {"a": 12.707, "b": 3.891, "c": 12.839}, "sites": [["In", "4c", 0.0711, 0.25, 0.0955], ["In", "4c", 0.1247, 0.25, 0.6371], ["Ge", "4c", 0.3189, 0.25, 0.8662], ["S", "4c", 0.0889, 0.25, 0.4478], ["S", "4c", 0.265, 0.25, 0.1877], ["S", "4c", 0.3803, 0.25, 0.4741], ["S", "4c", 0.4673, 0.25, 0.7421]], "relaxed_in": "r²SCAN", "starting_structure": "a guess, made by putting other elements into another crystal's structure, and relaxing or resizing it with learned potentials"}, "ground_state": {"method": "r²SCAN", "program": "our DFT code", "energy_above_hull_meV_per_atom": 43, "magnetic_order": "none"}, "notes_on_the_results": {"notes": ["Charges from +2 to 0 were calculated, in a supercell of 84 atoms whose images lie 11.7 Å apart. There, at one mean-value k-point, away from Γ, VASP relaxed ten defect structures with PBEsol, and then, with r²SCAN, the best at each charge that the defect held. A relaxation stops, often at its first step in the second functional, once it is predicted to gain under 4 meV more in the first or 8 meV in the second, and that gain is counted. One that runs out of steps may have up to 50 meV left. The size correction (after Kumagai and Oba) uses a static permittivity of 13 to 21 by axis. Of three sites it is on the one that is lowest at a charge of +2, by 0.23 and 0.24 eV in PBEsol. Its other charges were started only there, and on another site its levels may differ. Of the four sites that S has, only three were calculated.", "As the Fermi level rises through the gap, the defect's charge seems to go from +2 to 0. (+2/0) lies 1.02 eV above the valence-band top and 0.40 eV below the conduction-band bottom. It takes more than one electron at once (negative U), and there the charge +1 lies 0.26 eV higher. No negative state was found to be stable in the gap.", "Counting from the valence-band top, the study from r²SCAN's energies, in HSE06's gap of 1.3 eV, has (+2/0) at 0.84 eV. That puts (+2/0) 0.46 eV below HSE06's conduction-band bottom.", "At a charge of +2, its 3 nearest In (at first 2.57 Å away) move about 0.35 Å outwards. At a charge of 0, one In atom nearby moves 1.2 Å towards the site, and then has 4 S at 2.70 to 3.17 Å.", "No run was made at a negative charge, since the search stops where PBEsol shows no level of the defect's own for more electrons, so such a state isn't ruled out.", "The study in r²SCAN has these doubts, which the hybrid hasn't tested. A separate search, for the crystal's doping limits, found this defect lower, with a formation energy at the valence-band top of 3.52 eV at a charge of −2, though perhaps on another site. So a stable charge or a level may be missing or wrong here.", "The remaining notes are on the crystal's structure and ground state.", "At its size, the gap in r²SCAN is typically 20 to 40% too narrow, by our tests, and can be under half the real one."]}, "run_times": {"this_property": ["Our DFT code, r²SCAN DFPT permittivity and Born charges with their ground state (28 atoms, 40 k-points, 176-point k-mesh for the density and further k-points of its own for the field's response): 5.2 min on 16 vCPUs (AMD EPYC).", "Our DFT code, RPA@r²SCAN dielectric matrix at one q-point with its ground state (28 atoms, 2 k-points, 2,648 empty bands, 100 eV screening cutoff): 2.6 min on 16 vCPUs (AMD EPYC).", "Our DFT code, DD-RSH-CAM single point (28 atoms, 24 k-points): 3.6 min on 32 vCPUs (AMD EPYC).", "Our DFT code, r²SCAN single point (28 atoms, 20 k-points): 21 s on 4 vCPUs (AMD EPYC).", "Our DFT code, HSE06 single point (28 atoms, 24 k-points): 3.4 min on 32 vCPUs (AMD EPYC).", "Our DFT code, r²SCAN single point with band energies (28 atoms, 32 k-points, bands at 4 k-points): 24 s on 4 vCPUs (AMD EPYC).", "Our DFT code, r²SCAN DFPT Γ-point phonons, permittivity and Born charges with their ground state (28 atoms, 40 k-points, 176-point k-mesh for the density and further k-points of its own for the field's response): 5.3 min on 16 vCPUs (AMD EPYC).", "pydefect, finite-size charge corrections, 18 runs: 2 to 6 s each on 4 vCPUs, summing to 52 s.", "Its runs, timed or not, include those on the perfect crystal, and the semilocal search for the defect's structures."]}}